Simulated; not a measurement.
{"formula": "Pt5CdAs", "space_group": "P4/mmm", "property": "Bader charges", "method": {"name": "r²SCAN, with Bader's analysis of the density", "program": "our DFT code", "known_error": "In our tests on over 100 crystals, our DFT code's and VASP's mean charges of an element differed by 0.01 e in the median, and by about 0.3 e at most, in perchlorates, where our DFT code's match a calculation with all the electrons."}, "notes": ["Sites are numbered by element in the order of the structure's list, and are given only where an element's atoms differ by 0.05 e or more.", "A Bader charge is not an oxidation state: in a salt it's usually smaller, and in an alloy it also counts how the atoms share the space.", "Our own script averages the atoms' charges, and gives any maximum of the density on a bond between two like atoms of a non-metal or metalloid to those atoms.", "Electrons between the atoms, as in an electride, count as an atom's unless the density has a maximum there.", "The values leave out spin–orbit coupling."], "structure": {"cell": {"a": 3.98, "c": 7.229}, "sites": [["Pt", "1a", 0, 0, 0], ["Pt", "4i", 0, 0.5, 0.2863], ["Cd", "1c", 0.5, 0.5, 0], ["As", "1b", 0, 0, 0.5]], "relaxed_in": "r²SCAN", "starting_structure": "a calculated one from the Materials Project"}, "values": {"mean_charges_e": {"Pt": -0.25, "Cd": 0.79, "As": 0.47}, "charges_of_unlike_sites_e": {"Pt1": -0.31, "Pt2": -0.24}, "mean_basin_volumes_Å3": {"Pt": 17.8, "Cd": 13.1, "As": 12.5}}, "ground_state": {"method": "r²SCAN", "program": "our DFT code", "energy_above_hull_meV_per_atom": 0, "magnetic_order": "none"}, "run_times": {"this_property": ["Our DFT code, r²SCAN single point with Bader charges (7 atoms, 810 k-points): 19 s on 4 vCPUs (AMD EPYC)."]}}